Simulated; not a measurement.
{"formula": "Ni6Al3Si", "space_group": "P2_1/m", "property": "electric field gradients and quadrupole couplings", "method": {"name": "r²SCAN", "program": "our DFT code", "known_error": "In our tests on 74 crystals, 83 quadrupole couplings of various elements lay typically 10% from the measured ones, and within 25% four times in five, though small ones can be far off."}, "notes": ["The gradients are for atoms at rest. Vzz is the tensor's principal value of largest size. A coupling is the size of eQVzz/h, for the isotope's tabulated quadrupole moment Q (Stone, IAEA, INDC(NDS)-0833, 2021). A site's number counts its element's sites in the structure's order."], "caution": "Some of these results are doubtful; see the notes after them.", "values": {"sites": {"Ni1": {"Vzz_1e21_V_per_m2": -2.44, "asymmetry": 0.28, "isotope": "61Ni", "quadrupole_coupling_size_MHz": 9.57, "highest_NQR_line_MHz": 4.85}, "Ni2": {"Vzz_1e21_V_per_m2": -1.86, "asymmetry": 0.18, "isotope": "61Ni", "quadrupole_coupling_size_MHz": 7.27, "highest_NQR_line_MHz": 3.65}, "Ni3": {"Vzz_1e21_V_per_m2": 0.61, "asymmetry": 0.27, "isotope": "61Ni", "quadrupole_coupling_size_MHz": 2.38, "highest_NQR_line_MHz": 1.2}, "Ni4": {"Vzz_1e21_V_per_m2": 1.96, "asymmetry": 0.46, "isotope": "61Ni", "quadrupole_coupling_size_MHz": 7.68, "highest_NQR_line_MHz": 3.97}, "Ni5": {"Vzz_1e21_V_per_m2": -1.92, "asymmetry": 0.19, "isotope": "61Ni", "quadrupole_coupling_size_MHz": 7.53, "highest_NQR_line_MHz": 3.79}, "Ni6": {"Vzz_1e21_V_per_m2": 2.21, "asymmetry": 1.0, "isotope": "61Ni", "quadrupole_coupling_size_MHz": 8.65, "highest_NQR_line_MHz": 4.99}, "Al1": {"Vzz_1e21_V_per_m2": -0.59, "asymmetry": 0.51, "Vzz_axis": "along c", "isotope": "27Al", "quadrupole_coupling_size_MHz": 2.08, "highest_NQR_line_MHz": 0.595}, "Al2": {"Vzz_1e21_V_per_m2": 0.65, "asymmetry": 0.63, "Vzz_axis": "at 84° to its shortest bond (to Ni)", "isotope": "27Al", "quadrupole_coupling_size_MHz": 2.3, "highest_NQR_line_MHz": 0.648}, "Al3": {"Vzz_1e21_V_per_m2": 0.1, "asymmetry": 0.46, "Vzz_axis": "at 59° to its shortest bond (to Ni)", "isotope": "27Al", "quadrupole_coupling_size_MHz": 0.348, "highest_NQR_line_MHz": 0.101}, "Si": {"Vzz_1e21_V_per_m2": -1.03, "asymmetry": 0.38}}}, "structure": {"cell": {"a": 6.881, "b": 4.014, "c": 8.527, "beta": 107.15}, "sites": [["Ni", "2e", 0.0483, 0.25, 0.4076], ["Ni", "2e", 0.2687, 0.25, 0.0015], ["Ni", "2e", 0.3527, 0.25, 0.3104], ["Ni", "2e", 0.4427, 0.25, 0.6159], ["Ni", "2e", 0.6421, 0.25, 0.1834], ["Ni", "2e", 0.8428, 0.25, 0.804], ["Al", "2e", 0.1441, 0.25, 0.7035], ["Al", "2e", 0.7324, 0.25, 0.5016], ["Al", "2e", 0.9634, 0.25, 0.1061], ["Si", "2e", 0.5566, 0.25, 0.8919]], "relaxed_in": "r²SCAN", "starting_structure": "a calculated one from the Alexandria database"}, "ground_state": {"method": "r²SCAN", "program": "our DFT code", "energy_above_hull_meV_per_atom": 52, "magnetic_order": "none"}, "notes_on_the_results": {"notes": ["At Al3, a coarser mesh of k-points changes the gradient by 8%.", "By Löwdin's projections, Al1's p orbital along the axis of Vzz holds 0.84 electrons, and the two across it 0.81 each on average; Al2's p orbital along the axis of Vzz holds 0.85 electrons, and the two across it 0.87 each on average; Al3's p orbital along the axis of Vzz holds 0.88 electrons, and the two across it 0.83 each on average. These counts move charge from anions to cations, so they compare only between sites with like neighbours, and to about 0.03 electron. In our tests an imbalance of under 0.2 electron followed the gradient poorly.", "The gradient at Ni1, Ni2, Ni3, Ni4, Ni5 and Ni6 is less sure than the known error says. In our repeats of gradients over 0.3 × 10²¹ V/m² that passed our other checks, our DFT code's and VASP's sizes differed by over a quarter at 17 of 48 sites of Ni and 12 of 44 of Ir, against 4% of all others.", "At Ni1, Ni2, Ni3, Ni4, Ni5, Ni6 and Si, a coarser mesh of k-points may change the gradient by up to a quarter, or by 0.04 × 10²¹ V/m² where it is small.", "Where the asymmetry is near 1, Vzz's sign and axis say little."]}, "run_times": {"this_property": ["Our DFT code, r²SCAN single point with electric field gradients, 2 runs (20 atoms): 26 s (384 k-points) and 49 s (840 k-points) on 16 vCPUs (AMD EPYC).", "Our DFT code, r²SCAN single point (20 atoms, 384 k-points): 78 s on 16 vCPUs (Intel Xeon).", "Together these used 41 vCPU-minutes."]}}